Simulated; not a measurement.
{"formula": "YMgGaS4", "space_group": "Imma", "property": "band gap", "method": {"name": "HSE06, without phonons or spin–orbit coupling, but for the values that name the coupling", "program": "dft", "known_error": "In our tests on 150 semiconductors to which it gave 1 to 4 eV, HSE06 missed the measured gap by 0.3 eV on average, and was up to about 1 eV too narrow in ionic ones."}, "structure": {"cell": {"a": 7.557, "b": 7.541, "c": 10.639}, "sites": [["Y", "4c", 0.25, 0.25, 0.25], ["Mg", "4a", 0, 0, 0], ["Ga", "4e", 0, 0.25, 0.6199], ["S", "8h", 0, 0.0055, 0.7533], ["S", "8i", 0.2413, 0.25, 0.9958]], "relaxed_in": "r²SCAN", "starting_structure": "a calculated one from the Alexandria database"}, "values": {"band_gap_eV": 1.39, "gap_type": "direct", "valence_top_at": "Γ", "conduction_bottom_at": "Γ", "least_direct_gap_eV": 1.39, "band_gap_with_spin_orbit_eV": 1.37}, "ground_state": {"method": "r²SCAN", "program": "dft", "energy_above_hull_meV_per_atom": 70, "band_gap_eV": 0.84, "magnetic_order": "none"}, "notes_on_the_results": {"notes": ["The gap with spin–orbit coupling is HSE06's, less the 0.02 eV that the coupling takes from the gap in r²SCAN on this structure."]}, "run_times": {"this_property": ["HSE06 single point with band energies (14 atoms, 48 k-points, bands at 2 k-points): 23 s on 16 vCPUs (AMD EPYC).", "r²SCAN+SOC single point with band energies (14 atoms, 48 k-points, with a search for the band edges over many further k-points): 17 s on 16 vCPUs (AMD EPYC).", "Together these used 11 vCPU-minutes.", "Of these, the runs added for a study of the band edges with spin–orbit coupling (methods run: r²SCAN+SOC) used 4.5 vCPU-minutes.", "A calculation may also rest on runs that weren't added for it."]}}